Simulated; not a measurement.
{"formula": "BaBi2O4", "space_group": "C2/m", "property": "point defect", "of": {"defect": "O vacancy", "site": ["O", "4i", 0.3367, 0, 0.5785]}, "method": {"name": "DD-RSH-CAM supercell at one k-point, with the atoms held where r²SCAN+rVV10 left them after a search in PBEsol, and corrected for its size", "program": "VASP 6.6.1, with our DFT code for the band gap and the permittivities, and pydefect 0.10.1 for the correction", "known_error": "Seven anion vacancies' levels were 0.2 eV from measured ones on average."}, "notes": ["In our tests on nine oxides of Zn, Cd or main-group metals, DD-RSH-CAM's gap was always wider than the measured one, by 0.7 eV on average. So this gap may be too wide, and levels may lie nearer one edge or both than is given.", "The remaining notes are on the crystal's structure and ground state.", "Without spin–orbit coupling, a wide gap in r²SCAN+rVV10 of an oxide of Bi is typically within about 10% of the measured edge of absorption.", "With spin–orbit coupling a gap in r²SCAN+rVV10 is usually too narrow, so it needn't be nearer the real one than the gap without."], "caution": "Some of these results are doubtful; see the notes after them.", "structure": {"cell": {"a": 19.614, "b": 4.425, "c": 6.076, "beta": 91.65}, "sites": [["Ba", "4i", 0.232, 0, 0.2672], ["Bi", "4i", 0.0993, 0, 0.8142], ["Bi", "4i", 0.4296, 0, 0.736], ["O", "4i", 0.0843, 0, 0.165], ["O", "4i", 0.2022, 0, 0.8403], ["O", "4i", 0.3367, 0, 0.5785], ["O", "4i", 0.4033, 0, 0.0739]], "relaxed_in": "r²SCAN+rVV10", "starting_structure": "a calculated one, made by putting other elements into a structure from the Materials Project or the Crystallography Open Database and relaxing it with the learned potential PET-OMat"}, "values": {"host_band_gap_eV": 4.54, "stable_charges": [2, 0], "further_charges_may_be_stable": true, "transition_levels": [{"charges": "+2/0", "above_valence_band_eV": 3.0, "below_conduction_band_eV": 1.55}]}, "ground_state": {"method": "r²SCAN+rVV10", "program": "our DFT code", "energy_above_hull_meV_per_atom": 0, "magnetic_order": "none"}, "notes_on_the_results": {"notes": ["Charges from +2 to −2 were calculated, in a supercell of 56 atoms whose images lie 10.7 Å apart. There, at one mean-value k-point, away from Γ, VASP relaxed ten defect structures with PBEsol, and then, with r²SCAN+rVV10, the best at each charge that the defect held. A relaxation stops, often at its first step in the second functional, once it is predicted to gain under 4 meV more in the first or 8 meV in the second, and that gain is counted. One that runs out of steps may have up to 50 meV left. The size correction (after Kumagai and Oba) uses a static permittivity of 9 to 38 by axis. Of three sites it is on the one that is lowest at a charge of +2, by 0.50 and 0.66 eV in PBEsol. Its other charges were started only there, and on another site its levels may differ. Of the four sites that O has, only three were calculated.", "VASP then ran DD-RSH-CAM on three of the defect's structures and on the perfect cell, with the atoms held. Those are the states that were stable in r²SCAN or might become so, and the hybrid hasn't tested any other charge. The valence-band top is the perfect cell's highest level, moved by r²SCAN's step from its k-point to the true top, and the gap of 4.5 eV is DD-RSH-CAM's by our DFT code. These values leave out spin–orbit coupling, which narrows the ground state's gap by 0.16 eV. DD-RSH-CAM's share of exact exchange falls from 100% at short range to 21% at long range, which is the inverse of the crystal's electronic permittivity, and is half way between at 0.4 Å.", "As the Fermi level rises through the gap, the defect's charge goes from +2 to 0. (+2/0) lies 3.00 eV above the valence-band top and 1.55 eV below the conduction-band bottom. It takes more than one electron at once, but there the charge +1 lies 0.08 eV higher, so near that a negative U isn't shown. No negative state was found to be stable in the gap.", "Counting from the valence-band top, the study from r²SCAN+rVV10's energies, in HSE06's gap of 3.7 eV, has (+2/0) at 2.39 eV. That puts (+2/0) 1.33 eV below HSE06's conduction-band bottom.", "At a charge of +2, its nearest Bi (at first 2.03 Å away) moves about 0.35 Å outwards. At a charge of 0, its nearest Bi (at first 2.03 Å away) moves about 0.15 Å inwards.", "At a charge of +2, DD-RSH-CAM leaves a force of 1.1 eV/Å, net of any in the perfect cell, on an atom, so that state might gain up to some tenths of an eV by relaxing.", "The remaining notes are on the crystal's structure and ground state.", "The crystal's relaxation moved far from the starting structure."]}, "run_times": {"this_property": ["Our DFT code, r²SCAN DFPT permittivity and Born charges with their ground state (14 atoms, 36 k-points, further k-points of its own for the field's response): 69 s on 4 vCPUs (Intel Xeon Platinum 8259CL).", "Our DFT code, RPA@r²SCAN dielectric matrix at one q-point with its ground state (14 atoms, 4 k-points, 1,100 empty bands, 150 eV screening cutoff): 29 s on 16 vCPUs (Intel Xeon).", "Our DFT code, DD-RSH-CAM single point (14 atoms, 25 k-points): 77 s on 16 vCPUs (AMD EPYC).", "Our DFT code, DD-RSH-CAM's screened stand-in single point with band energies (14 atoms, 25 k-points, bands at 6 k-points): 1.8 min on 16 vCPUs (Intel Xeon).", "Our DFT code, r²SCAN single point (14 atoms, 36 k-points): 8 s on 4 vCPUs (AMD EPYC 9R45).", "Our DFT code, r²SCAN single point (14 atoms, 144 k-points): 12 s on 16 vCPUs (AMD EPYC).", "Our DFT code, r²SCAN single point with band energies, 4 runs (14 atoms): from 13 s (100 k-points, bands at 4 k-points) to 29 s (36 k-points, bands at 90 k-points) on 4 vCPUs (Intel Xeon), summing to 86 s.", "Our DFT code, HSE06 single point with band energies (14 atoms, 25 k-points, bands at 6 k-points): 93 s on 16 vCPUs (AMD EPYC).", "Our DFT code, r²SCAN DFPT Γ-point phonons, permittivity and Born charges with their ground state (14 atoms, 36 k-points, further k-points of its own for the field's response): 1.7 min on 4 vCPUs (Intel Xeon 6975P-C).", "pydefect, finite-size charge corrections, 13 runs: 2 to 3 s each on 4 vCPUs (AMD EPYC), summing to 32 s.", "Its runs, timed or not, include those on the perfect crystal, and the semilocal search for the defect's structures."]}}